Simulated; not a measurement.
{"formula": "Pd5ZnSb", "space_group": "P4/mmm", "property": "Bader charges", "method": {"name": "r²SCAN, with Bader's analysis of the density", "program": "our DFT code", "known_error": "In our tests on over 100 crystals, our DFT code's and VASP's mean charges of an element differed by 0.01 e in the median, and by about 0.3 e at most, in perchlorates, where our DFT code's match a calculation with all the electrons."}, "notes": ["A Bader charge is not an oxidation state: in a salt it's usually smaller, and in an alloy it also counts how the atoms share the space.", "Our own script averages the atoms' charges, and gives any maximum of the density on a bond between two like atoms of a non-metal or metalloid to those atoms.", "Electrons between the atoms, as in an electride, count as an atom's unless the density has a maximum there.", "The values leave out spin–orbit coupling."], "structure": {"cell": {"a": 4.008, "c": 7.177}, "sites": [["Pd", "1a", 0, 0, 0], ["Pd", "4i", 0, 0.5, 0.2596], ["Zn", "1c", 0.5, 0.5, 0], ["Sb", "1b", 0, 0, 0.5]], "relaxed_in": "r²SCAN", "starting_structure": "a calculated one from the Open Quantum Materials Database"}, "values": {"mean_charges_e": {"Pd": -0.24, "Zn": 0.57, "Sb": 0.65}, "mean_basin_volumes_Å3": {"Pd": 17.1, "Zn": 11.5, "Sb": 18.1}}, "ground_state": {"method": "r²SCAN", "program": "our DFT code", "energy_above_hull_meV_per_atom": 35, "magnetic_order": "none"}, "run_times": {"this_property": ["Our DFT code, r²SCAN single point with Bader charges (7 atoms, 720 k-points): 16 s on 4 vCPUs (AMD EPYC)."]}}